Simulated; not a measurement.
{"formula": "MgCoIO6", "space_group": "P312", "property": "Bader charges", "method": {"name": "r²SCAN, with Bader's analysis of the density", "program": "our DFT code", "known_error": "In our tests on over 100 crystals, our DFT code's and VASP's mean charges of an element differed by 0.01 e in the median, and by about 0.3 e at most, in perchlorates, where our DFT code's match a calculation with all the electrons."}, "notes": ["A Bader charge is not an oxidation state: in a salt it's usually smaller, and in an alloy it also counts how the atoms share the space.", "Our own script averages the atoms' charges, and gives any maximum of the density on a bond between two like atoms of a non-metal or metalloid to those atoms.", "The values leave out spin–orbit coupling.", "The remaining notes are on the crystal's structure and ground state.", "The gap in r²SCAN is typically 20 to 30% too narrow, by our tests."], "structure": {"cell": {"a": 4.905, "c": 4.544}, "sites": [["Mg", "1a", 0, 0, 0], ["Co", "1d", "1/3", "2/3", 0.5], ["I", "1f", "2/3", "1/3", 0.5], ["O", "6l", 0.3566, 0.0005, 0.7282]], "relaxed_in": "r²SCAN", "starting_structure": "a calculated one, made by putting other elements into a structure from the Materials Project or the Crystallography Open Database and relaxing it with the learned potential PET-OMat"}, "values": {"mean_charges_e": {"Mg": 1.79, "Co": 1.52, "I": 3.6, "O": -1.15}, "mean_basin_volumes_Å3": {"Mg": 5.0, "Co": 7.0, "I": 8.5, "O": 12.4}}, "ground_state": {"method": "r²SCAN", "program": "our DFT code", "energy_above_hull_meV_per_atom": 0, "magnetic_order": "none"}, "run_times": {"this_property": ["Our DFT code, r²SCAN single point with Bader charges (9 atoms, 8×8×8 k-mesh): 24 s on 4 vCPUs (Intel Xeon)."]}}